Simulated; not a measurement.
{"material": "amorphous Fe₆₈W₁₂Hf₁₁P₉", "nominal_atomic_percent": {"Fe": 68.0, "Hf": 11.0, "P": 9.0, "W": 12.0}, "how_its_cells_were_made": "The learned potential PET-OMat-S 1.0 cooled 4 melts of about 100 atoms (starting temperature 2100 to 2500 K) at 23 to 28 K/ps, with its pressure corrected to DFT's, to 45% of their starting temperature, and then to 300 K in a few ps. VASP, in r²SCAN at one k-point, with collinear spin from a ferromagnetic start, then relaxed each glass's atoms and volume at 0 K. So fast a quench leaves more disorder than a real glass has, and the composition may really crystallise or unmix.", "cell": "Number 2 of 4. One cell's values scatter about the glass's.", "atoms_in_the_cell": {"Fe": 69, "Hf": 11, "P": 10, "W": 12}, "structure": {"method": "A learned potential's quench, relaxed in r²SCAN by VASP.", "cubic_cell_side_angstrom": 11.077, "positions_angstrom": {"Fe": [[0.08, 8.0, 6.19], [6.65, 1.98, 7.86], [9.76, 7.11, 8.04], [5.11, 0.71, 0.4], [7.14, 4.14, 8.95], [7.16, 1.89, 10.28], [2.67, 1.68, 9.68], [1.71, 7.76, 2.35], [5.85, 4.88, 5.09], [5.29, 9.69, 4.15], [7.53, 9.06, 7.73], [0.66, 2.94, 3.17], [5.09, 9.38, 0.05], [5.0, 5.52, 9.16], [0.78, 7.06, 10.76], [1.04, 5.91, 7.2], [7.79, 3.89, 6.38], [3.95, 6.06, 3.76], [10.29, 7.4, 3.79], [0.7, 9.56, 0.39], [5.68, 2.14, 5.42], [2.67, 6.29, 9.11], [9.94, 3.24, 4.81], [0.95, 10.32, 6.63], [2.48, 8.42, 6.52], [6.25, 10.1, 1.96], [8.77, 7.75, 5.79], [4.23, 1.5, 7.67], [9.77, 3.24, 2.04], [0.39, 1.26, 5.01], [9.9, 9.53, 7.61], [3.39, 8.31, 4.38], [3.13, 10.49, 7.99], [0.62, 0.58, 2.56], [9.99, 5.6, 5.93], [7.97, 6.29, 9.7], [0.48, 2.89, 0.45], [7.33, 10.47, 10.89], [5.78, 7.25, 4.78], [6.15, 11.07, 6.61], [4.61, 3.74, 3.37], [10.02, 7.89, 1.47], [6.17, 5.76, 2.54], [5.08, 6.8, 0.08], [1.41, 3.91, 5.57], [1.26, 9.32, 4.45], [2.32, 4.41, 10.5], [0.38, 2.55, 9.23], [2.48, 3.94, 8.08], [3.1, 5.89, 1.52], [8.55, 5.8, 1.83], [9.4, 4.03, 10.56], [9.51, 1.27, 3.29], [2.96, 10.45, 10.34], [5.74, 2.99, 1.33], [9.03, 2.59, 8.61], [6.73, 4.97, 0.19], [5.48, 10.93, 9.09], [10.73, 3.36, 7.04], [2.77, 2.16, 4.06], [7.47, 1.12, 1.65], [10.33, 0.85, 7.4], [0.64, 0.02, 9.18], [0.26, 5.02, 9.43], [7.32, 7.91, 0.86], [6.6, 8.18, 9.64], [8.94, 10.09, 1.88], [4.88, 8.87, 6.54], [8.0, 5.81, 4.48]], "Hf": [[3.76, 6.18, 6.51], [9.72, 1.0, 0.02], [9.41, 8.92, 10.14], [2.99, 2.54, 1.4], [3.12, 10.36, 2.16], [1.19, 8.53, 8.74], [0.49, 5.32, 1.56], [7.43, 3.25, 3.55], [6.88, 6.46, 7.24], [3.35, 11.04, 5.34], [9.76, 10.11, 4.89]], "P": [[9.96, 5.09, 3.58], [4.47, 4.58, 0.35], [9.14, 4.91, 8.04], [9.77, 6.35, 10.92], [7.06, 9.19, 5.54], [2.35, 4.48, 3.38], [3.48, 2.9, 6.02], [0.05, 9.45, 2.61], [7.93, 3.23, 0.93], [1.34, 0.7, 0.32]], "W": [[5.22, 3.93, 7.3], [1.72, 1.59, 7.21], [8.19, 0.14, 8.53], [1.49, 6.5, 4.64], [7.3, 0.14, 4.05], [8.45, 1.58, 5.96], [4.88, 7.97, 2.3], [7.62, 8.25, 3.31], [4.25, 8.26, 8.86], [5.12, 1.21, 3.01], [4.85, 2.84, 9.78], [2.92, 8.1, 0.13]]}}, "density": {"method": "The volume that VASP's r²SCAN gave after the learned potential's quench.", "known_error": "Against 31 measured amorphous metals it was 3% high on average, and its root-mean-square error in a change was 9%.", "g_per_cm3": 10.2}}